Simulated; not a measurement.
{"formula": "La2Pt2SbP", "space_group": "P3m1", "property": "Bader charges", "method": {"name": "r²SCAN, with Bader's analysis of the density", "program": "our DFT code", "known_error": "In our tests on over 100 crystals, our DFT code's and VASP's mean charges of an element differed by 0.01 e in the median, and by about 0.3 e at most, in perchlorates, where our DFT code's match a calculation with all the electrons."}, "notes": ["Sites are numbered by element in the order of the structure's list, and are given only where an element's atoms differ by 0.05 e or more.", "A Bader charge is not an oxidation state: in a salt it's usually smaller, and in an alloy it also counts how the atoms share the space.", "Our own script averages the atoms' charges, and gives any maximum of the density on a bond between two like atoms of a non-metal or metalloid to those atoms.", "Electrons between the atoms, as in an electride, count as an atom's unless the density has a maximum there.", "The values leave out spin–orbit coupling."], "structure": {"cell": {"a": 4.413, "c": 8.375}, "sites": [["La", "1a", 0, 0, 0], ["La", "1a", 0, 0, 0.4688], ["Pt", "1b", "1/3", "2/3", 0.23], ["Pt", "1c", "2/3", "1/3", 0.7107], ["Sb", "1b", "1/3", "2/3", 0.7447], ["P", "1c", "2/3", "1/3", 0.2297]], "relaxed_in": "r²SCAN", "starting_structure": "a calculated one from the Open Quantum Materials Database"}, "values": {"mean_charges_e": {"La": 1.69, "Pt": -1.13, "Sb": -0.28, "P": -0.84}, "charges_of_unlike_sites_e": {"Pt1": -0.95, "Pt2": -1.31}, "mean_basin_volumes_Å3": {"La": 21.3, "Pt": 25.6, "Sb": 25.5, "P": 21.9}}, "ground_state": {"method": "r²SCAN", "program": "our DFT code", "energy_above_hull_meV_per_atom": 57, "magnetic_order": "none"}, "run_times": {"this_property": ["Our DFT code, r²SCAN single point with Bader charges (6 atoms, 726 k-points): 22 s on 4 vCPUs (AMD EPYC)."]}}